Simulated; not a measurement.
{"formula": "Li2NpPuS4", "space_group": "P2/m", "property": "Mössbauer parameters", "of": {"nucleus": "237Np"}, "method": {"name": "r²SCAN", "program": "dft", "known_error": "In our tests its isomer shifts missed 6 measured ones by 6 mm/s on average, of a range of 92."}, "notes": ["The parameters are for atoms at rest. They are calculated with harder PAW data than usual. Velocities are for the γ ray of 59.54 keV. The coupling is eQVzz, for the ground level's tabulated quadrupole moment Q of +3886 mb (Stone, IAEA, INDC(NDS)-0833, 2021).", "The isomer shift is against NpAl₂, from the density at the nucleus by a straight line that is fitted to the measured shifts of 6 sites. So few sites, of which only one is in a metal, make the known error itself unsure. The one of Np(VI) was missed by 16 mm/s when it was left out of the fit. We haven't compared this nucleus's calculated couplings with measured ones.", "Spin–orbit coupling is left out, which can move the gradients at and beside Np and Pu. In our tests it moved some heavy elements' by next to nothing, and Bi's in Bi₂Se₃ by over half.", "The gradients are those of the magnetic state, whose order, uneven filling of the orbitals or slight distortion can give a site a gradient or an asymmetry that the structure's symmetry forbids.", "The remaining notes are on the crystal's structure and ground state.", "A partly filled 5f shell has several states in r²SCAN, and a calculation can end in one that is up to 0.1 eV per atom above the lowest, with another gap and another ranking of the magnetic orders.", "The ground state's moments on neptunium and plutonium are the spins alone, without the orbital moments that spin–orbit coupling brings. The real moments on neptunium and plutonium, and their order, may be quite different, or they may vanish.", "r²SCAN puts the filled 5f levels of neptunium and plutonium too high and the empty ones too low, so the real gap may be much wider than r²SCAN's.", "The ground state's two gaps alone don't show whether spin–orbit coupling has inverted the bands.", "With spin–orbit coupling a gap in r²SCAN is usually too narrow, unless the bands are inverted, so it needn't be nearer the real one than the gap without.", "r²SCAN can choose the wrong magnetic order, or give one to a crystal that really has none."], "caution": "The crystal's structure or ground state is in some doubt; see the notes after the results.", "values": {"sites": {"Np": {"isomer_shift_mm_per_s": 20, "quadrupole_coupling_mm_per_s": null}}}, "structure": {"cell": {"a": 6.587, "b": 4.038, "c": 6.946, "beta": 110.6}, "sites": [["Li", "1a", 0, 0, 0], ["Li", "1f", 0, 0.5, 0.5], ["Np", "1e", 0.5, 0.5, 0], ["Pu", "1g", 0.5, 0, 0.5], ["S", "2m", 0.2465, 0, 0.7484], ["S", "2n", 0.2472, 0.5, 0.2492]], "relaxed_in": "r²SCAN", "starting_structure": "a calculated one from the Alexandria database"}, "ground_state": {"method": "r²SCAN", "program": "dft", "energy_above_hull_meV_per_atom": 17, "magnetic_order": "ferromagnetic", "kind_of_order_is_decided_in_this_method": false}, "notes_on_the_results": {"notes": ["At Np the calculation gives a quadrupole coupling eQVzz of +19.28 mm/s, from Vzz = +9.85 at 63° to its shortest bond (to S) and η = 0.09, with Vzz in 10²¹ V/m².", "No quadrupole coupling is given as a value, since the f shell may be partly filled, and this calculation can't be relied on for which of its orbitals are filled.", "No hyperfine field is given, since at Np it usually comes mostly from the 5f electrons' orbital moment, which needs spin–orbit coupling.", "The remaining notes are on the crystal's structure and ground state.", "The magnetic order is undecided, since the states that were compared may fill their orbitals differently.", "The gap depends on the magnetic order: on the k-points of the final runs in r²SCAN, an order with opposed spins at +12.8 meV per Np or Pu atom has a gap about 0.5 eV wider than the given order's.", "An earlier run with moments ended about 29 meV per atom below the ground state that is given, in a state of the electrons that the final runs didn't find again. So the crystal's energy is probably too high by about that, and the differences between its magnetic orders are in doubt."]}, "run_times": {"this_property": ["r²SCAN single point with electric field gradients (8 atoms, 240 k-points, spin-polarised, 800 eV cutoff): 4.0 min on 16 vCPUs (Intel Xeon)."]}}